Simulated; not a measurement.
{"material": "amorphous SiO₂/largely crystalline HfO₂ with an oxide layer of 75% Mg and 25% Ba", "family": "dipole layers between amorphous silica and largely crystalline hafnia", "design": {"dopant": "Mg", "codopant": "Ba", "share": 25}, "added_cations_1e14_per_cm2": {"Ba": 1.81, "Mg": 5.44}, "method": "Learned potentials made this structure. NEP89 quenched the two films, and PET-MAD relaxed them, and then, with every mass set to 25 u, melted the middle of the stack at 5000 K, held it at 3200 K for 4.5 ps, cooled it to 1400 K in 9 ps and then to 100 K, and relaxed it. r²SCAN at 500 eV (PAW, Γ point, dipole correction) then relaxed it for up to 12 steps, towards 0.12 eV/Å. Atoms tagged 0 stayed where the potentials put them, and those tagged 2 moved as one body. The undoped stacks' and crystalline oxides' values were calculated beforehand in the DFT code, with the same PAW files. A threshold shift is the vacuum step of a blank, which is the same stack with a layer of HfO₂, less this stack's.", "check_against_measurements": "This method missed its check: for six elements, differences between mean shifts were 0.32 V off, where 0.25 was allowed and predicting no change gives 0.44. That supports a large change's direction, and not its size. The other quantities are unchecked. No measured shift was compared for Ba.", "limits": "There is no silicon channel, gate metal or fixed charge, and the layer was put at the interface by hand. The potentials have no explicit long-range electrostatics. PET-MAD's energies favour large dipoles more than r²SCAN's do, so it probably exaggerates differences between layers. The slab's free faces can set its gap. The melt's height is fixed by an assumed volume for each oxide, which the added thickness mostly repeats.", "note": "This is one small glass. Its step scatters from glass to glass by 0.6 to 1.2 V, depending on the layer, so only the mean of many is a prediction. A state's shares are as the DFT code divides it among the atoms, and another division would give other shares.", "zero_of_the_shifts": "The blank only adds HfO₂ to HfO₂, which should shift nothing, yet its vacuum step lies 0.26 ± 0.05 V from that of the stack with no layer, for an unknown cause. So the zero of these shifts is unsure by about that much, and those from the blank were mostly more negative than the measured ones.", "threshold_shift_of_all_cells_V": {"mean": -0.705, "standard_error": 0.079, "cells": 128, "mean_from_the_stack_with_no_layer": -0.441}, "r2SCAN": {"vacuum_step_hafnia_less_silica_eV": -0.111, "slab_gap_eV": 4.216, "highest_filled_state_shares": {"O": 0.96, "Si": 0.0, "Hf": 0.04, "Mg": 0.0, "Ba": 0.0}, "lowest_empty_state_shares": {"O": 0.67, "Si": 0.16, "Hf": 0.03, "Mg": 0.1, "Ba": 0.04}, "threshold_shift_V": -1.285, "largest_force_left_eV_per_angstrom": 0.104, "dopants": {"Ba": {"effective_coordination_number": 4.72, "oxygen_bond_angstrom": 2.673, "share_of_its_oxygens_on_Si": 0.75, "share_of_its_oxygens_on_Hf": 0.25}, "Mg": {"effective_coordination_number": 4.04, "oxygen_bond_angstrom": 2.008, "share_of_its_oxygens_on_Si": 0.45, "share_of_its_oxygens_on_Hf": 0.6}}, "Si_O_Si_bridges": 43, "oxygens_on_one_Si": 10, "O_O_bonds": 0}, "structure_from_the_learned_potentials": {"cell_angstrom": [10.5, 10.5, 29.0], "elements": "O O Si O Si O O O O O Si Si O O O O O O O Si O O Si O O O O O Si O O O O Si O Si O Si O O Si O O O Si O O O Si O Si Si Si Si Si O O O O O O O O O Si Si Si Si O Si O Si O O O Hf O O O O O O O Hf Hf O O O O O Hf Hf O O O O O O Hf Hf O O Hf O Hf O O Hf Hf O Hf Hf O O Hf O Hf O O Hf O O O O O O Hf O Hf O O Hf O O O Hf O Hf Hf O O Hf Hf O O O Mg Mg O Mg Ba Mg O Ba O Mg O Mg O O", "tags": "1110110010000111110001001100101010111010100110110100000000110000011111112122121211122221112122111121111112211221122212222121222211221112112221121111111111111111", "positions_angstrom": [[4.692, 2.802, 12.226], [10.2, 4.693, 9.752], [2.008, 0.629, 9.777], [2.556, 7.418, 8.959], [0.831, 2.113, 12.098], [10.041, 3.083, 12.382], [2.048, 0.667, 8.132], [3.734, 3.728, 6.198], [1.627, 9.554, 10.102], [0.396, 8.59, 7.914], [4.088, 7.032, 8.608], [5.14, 9.681, 7.079], [4.251, 5.845, 7.521], [9.309, 8.697, 17.726], [5.239, 0.238, 12.136], [7.643, 4.188, 12.733], [0.229, 7.341, 10.194], [0.76, 5.627, 12.053], [7.866, 5.01, 7.809], [4.957, 4.532, 6.883], [5.914, 10.472, 8.281], [8.079, 0.067, 9.704], [1.022, 4.642, 8.772], [4.654, 8.32, 7.819], [5.924, 1.715, 10.143], [6.531, 8.655, 10.414], [7.579, 8.41, 8.11], [7.849, 2.363, 8.549], [8.512, 2.775, 12.768], [9.134, 9.117, 6.037], [2.013, 3.254, 12.153], [1.551, 3.405, 7.86], [7.148, 4.38, 10.167], [1.189, 8.236, 9.262], [9.312, 7.889, 14.966], [10.242, 5.934, 10.817], [4.545, 8.178, 11.998], [7.139, 3.821, 8.629], [3.306, 5.633, 12.327], [9.204, 5.132, 5.666], [2.173, 4.77, 11.626], [6.347, 9.361, 6.004], [3.873, 10.435, 6.406], [2.171, 4.854, 9.949], [4.659, 9.534, 13.016], [7.524, 7.031, 5.923], [6.362, 6.317, 11.945], [0.88, 1.548, 10.524], [2.306, 0.413, 6.548], [3.43, 1.051, 10.417], [7.704, 5.474, 6.261], [7.001, 9.549, 9.104], [0.225, 5.644, 6.054], [2.143, 3.384, 6.318], [7.676, 8.526, 6.484], [5.615, 3.677, 8.1], [6.231, 4.824, 5.854], [2.024, 1.841, 5.815], [4.922, 6.629, 9.894], [8.089, 1.856, 11.475], [0.423, 7.21, 5.598], [0.58, 5.734, 7.648], [1.295, 9.807, 5.883], [1.266, 4.502, 5.489], [0.193, 8.676, 6.323], [5.642, 7.466, 11.049], [7.47, 5.215, 11.494], [7.512, 1.566, 9.99], [8.774, 6.161, 11.395], [10.108, 8.327, 16.304], [0.829, 0.91, 13.143], [4.751, 1.561, 11.271], [9.19, 6.936, 21.676], [5.513, 0.702, 18.016], [7.44, 9.689, 23.45], [5.693, 8.4, 23.07], [3.958, 6.199, 19.881], [2.195, 4.416, 21.486], [2.078, 4.138, 17.752], [3.944, 2.006, 23.508], [9.06, 3.406, 17.419], [0.546, 9.656, 16.005], [3.734, 5.903, 15.947], [9.196, 3.158, 23.074], [0.442, 0.572, 21.976], [5.698, 4.408, 21.489], [0.446, 2.006, 23.503], [4.18, 3.417, 18.989], [0.448, 1.12, 19.841], [7.421, 0.848, 19.846], [9.191, 8.401, 23.068], [9.069, 7.269, 19.37], [3.938, 9.69, 23.444], [7.442, 7.249, 23.496], [5.73, 5.938, 17.927], [4.161, 8.757, 19.454], [3.659, 9.277, 16.41], [6.594, 3.667, 16.39], [7.442, 5.817, 21.97], [7.538, 10.09, 18.131], [9.002, 5.963, 17.824], [6.171, 8.588, 17.607], [5.816, 7.512, 19.289], [0.476, 6.8, 19.87], [2.341, 7.773, 19.71], [3.939, 7.251, 23.496], [3.942, 4.446, 23.442], [2.622, 7.527, 16.079], [2.084, 2.607, 19.274], [0.438, 9.692, 23.44], [3.94, 5.82, 21.97], [7.363, 4.678, 17.886], [7.257, 3.29, 19.307], [7.446, 2.004, 23.511], [3.943, 0.572, 21.982], [0.444, 4.447, 23.437], [3.806, 5.215, 17.97], [5.696, 9.659, 21.491], [2.193, 6.939, 21.672], [5.696, 3.155, 23.076], [2.195, 1.687, 21.688], [0.604, 7.042, 16.605], [5.692, 6.933, 21.68], [7.559, 8.591, 19.644], [2.19, 9.662, 21.486], [9.194, 4.412, 21.486], [2.195, 3.158, 23.072], [5.695, 1.683, 21.695], [3.552, 10.296, 18.222], [9.157, 0.921, 17.886], [9.193, 1.687, 21.69], [7.444, 0.57, 21.983], [3.801, 1.044, 19.925], [1.704, 7.487, 14.277], [7.451, 6.076, 19.839], [2.191, 8.403, 23.065], [3.126, 9.53, 13.438], [5.611, 2.053, 19.501], [0.441, 5.822, 21.964], [7.447, 4.445, 23.444], [9.186, 9.662, 21.489], [9.221, 2.285, 19.346], [0.134, 4.757, 17.28], [0.443, 7.251, 23.492], [7.332, 0.131, 16.14], [8.23, 2.046, 14.145], [5.629, 9.555, 16.017], [2.816, 7.481, 12.743], [1.767, 9.316, 18.624], [7.951, 2.148, 16.11], [5.076, 4.323, 14.096], [0.478, 0.109, 17.939], [2.194, 1.294, 17.788], [8.182, 9.963, 13.728], [5.73, 9.182, 14.141], [0.11, 6.34, 14.481], [0.273, 3.578, 19.277], [1.532, 10.102, 14.328], [0.088, 4.669, 15.397], [2.624, 6.851, 17.986]]}, "structure_after_r2SCAN": {"cell_angstrom": [10.5, 10.5, 29.0], "elements": "O O Si O Si O O O O O Si Si O O O O O O O Si O O Si O O O O O Si O O O O Si O Si O Si O O Si O O O Si O O O Si O Si Si Si Si Si O O O O O O O O O Si Si Si Si O Si O Si O O O Hf O O O O O O O Hf Hf O O O O O Hf Hf O O O O O O Hf Hf O O Hf O Hf O O Hf Hf O Hf Hf O O Hf O Hf O O Hf O O O O O O Hf O Hf O O Hf O O O Hf O Hf Hf O O Hf Hf O O O Mg Mg O Mg Ba Mg O Ba O Mg O Mg O O", "tags": "1110110010000111110001001100101010111010100110110100000000110000011111112122121211122221112122111121111112211221122212222121222211221112112221121111111111111111", "positions_angstrom": [[4.676, 2.838, 12.125], [10.188, 4.68, 9.727], [2.01, 0.629, 9.772], [2.556, 7.418, 8.959], [0.83, 2.158, 12.049], [10.035, 3.132, 12.291], [2.048, 0.667, 8.132], [3.734, 3.728, 6.198], [1.601, 9.56, 10.102], [0.396, 8.59, 7.914], [4.088, 7.032, 8.608], [5.14, 9.681, 7.079], [4.251, 5.845, 7.521], [9.065, 8.667, 17.451], [5.258, 0.263, 12.109], [7.635, 4.191, 12.714], [0.222, 7.338, 10.182], [0.734, 5.626, 12.018], [7.866, 5.01, 7.809], [4.957, 4.532, 6.883], [5.914, 10.472, 8.281], [8.094, 0.06, 9.686], [1.022, 4.642, 8.772], [4.654, 8.32, 7.819], [5.937, 1.7, 10.105], [6.556, 8.65, 10.415], [7.579, 8.41, 8.11], [7.849, 2.363, 8.549], [8.528, 2.791, 12.724], [9.134, 9.117, 6.037], [2.018, 3.288, 12.133], [1.551, 3.405, 7.86], [7.13, 4.396, 10.158], [1.189, 8.236, 9.262], [9.084, 7.865, 14.684], [10.219, 5.926, 10.782], [4.426, 8.216, 11.75], [7.139, 3.821, 8.629], [3.28, 5.705, 12.259], [9.204, 5.132, 5.666], [2.166, 4.796, 11.601], [6.347, 9.361, 6.004], [3.873, 10.435, 6.406], [2.168, 4.871, 9.928], [4.571, 9.508, 12.834], [7.524, 7.031, 5.923], [6.34, 6.339, 11.938], [0.904, 1.599, 10.471], [2.306, 0.413, 6.548], [3.448, 1.009, 10.386], [7.704, 5.474, 6.261], [7.001, 9.549, 9.104], [0.225, 5.644, 6.054], [2.143, 3.384, 6.318], [7.676, 8.526, 6.484], [5.615, 3.677, 8.1], [6.231, 4.824, 5.854], [2.024, 1.841, 5.815], [4.991, 6.585, 9.828], [8.102, 1.864, 11.436], [0.423, 7.21, 5.598], [0.58, 5.734, 7.648], [1.295, 9.807, 5.883], [1.266, 4.502, 5.489], [0.193, 8.676, 6.323], [5.629, 7.458, 11.0], [7.446, 5.225, 11.49], [7.522, 1.557, 9.97], [8.754, 6.167, 11.36], [9.86, 8.32, 16.027], [0.817, 0.953, 13.07], [4.756, 1.571, 11.222], [8.959, 6.917, 21.378], [5.289, 0.639, 17.737], [7.209, 9.67, 23.152], [5.462, 8.381, 22.772], [3.734, 6.158, 19.586], [1.963, 4.397, 21.189], [1.875, 4.054, 17.44], [3.713, 1.987, 23.211], [8.884, 3.404, 17.186], [0.275, 9.661, 15.75], [3.514, 5.921, 15.698], [8.965, 3.138, 22.777], [0.211, 0.553, 21.678], [5.467, 4.389, 21.192], [0.215, 1.987, 23.206], [3.96, 3.366, 18.713], [0.214, 1.053, 19.537], [7.194, 0.807, 19.559], [8.96, 8.382, 22.771], [8.833, 7.241, 19.09], [3.706, 9.671, 23.146], [7.21, 7.23, 23.199], [5.504, 5.861, 17.65], [3.921, 8.698, 19.144], [3.431, 9.269, 16.11], [6.402, 3.568, 16.171], [7.211, 5.798, 21.672], [7.306, 10.039, 17.87], [8.787, 5.94, 17.55], [5.954, 8.508, 17.336], [5.588, 7.449, 19.011], [0.235, 6.762, 19.576], [2.1, 7.728, 19.417], [3.708, 7.232, 23.198], [3.711, 4.427, 23.144], [2.383, 7.514, 15.89], [1.88, 2.555, 18.979], [0.206, 9.673, 23.143], [3.709, 5.8, 21.672], [7.166, 4.641, 17.633], [7.042, 3.246, 19.042], [7.215, 1.985, 23.213], [3.712, 0.553, 21.684], [0.213, 4.428, 23.14], [3.58, 5.16, 17.711], [5.465, 9.64, 21.194], [1.962, 6.92, 21.374], [5.465, 3.136, 22.779], [1.964, 1.668, 21.39], [0.356, 7.038, 16.323], [5.461, 6.914, 21.382], [7.315, 8.554, 19.383], [1.958, 9.643, 21.188], [8.963, 4.392, 21.189], [1.964, 3.139, 22.774], [5.464, 1.664, 21.397], [3.331, 10.258, 17.949], [8.902, 0.916, 17.588], [8.962, 1.668, 21.393], [7.212, 0.55, 21.685], [3.571, 1.004, 19.627], [1.514, 7.6, 14.062], [7.222, 6.034, 19.542], [1.96, 8.384, 22.768], [3.033, 9.572, 13.2], [5.399, 2.004, 19.213], [0.21, 5.802, 21.667], [7.216, 4.426, 23.147], [8.955, 9.643, 21.192], [9.023, 2.266, 19.085], [-0.058, 4.749, 17.007], [0.211, 7.232, 23.194], [7.103, 0.054, 15.876], [8.255, 1.999, 14.056], [5.428, 9.455, 15.758], [2.702, 7.543, 12.584], [1.538, 9.24, 18.279], [7.814, 2.056, 15.96], [4.987, 4.367, 14.038], [0.245, 0.083, 17.651], [1.973, 1.239, 17.494], [8.016, 9.955, 13.502], [5.597, 8.98, 13.922], [-0.051, 6.357, 14.232], [0.089, 3.533, 19.03], [1.453, 10.057, 14.193], [-0.092, 4.669, 15.131], [2.309, 6.721, 17.734]]}, "run_times": ["melt and quench of 2 cells with the learned potential PET-MAD, 64 runs (160 atoms): 1,922 to 4,741 s each on 4 vCPUs (AMD EPYC, Intel Xeon).", "r²SCAN relaxation, 128 runs (160 atoms): 96 to 1,049 s each on 16 vCPUs (AMD EPYC, Intel Xeon).", "HSE06 single point, 4 runs (160 atoms): 416 to 700 s each on 16 vCPUs (AMD EPYC, Intel Xeon)."]}